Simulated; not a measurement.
{"formula": "TmNiGe", "space_group": "Pnma", "property": "plasma frequency and Fermi velocity", "method": {"name": "r²SCAN", "program": "Our DFT code and BoltzTraP2 26.3.1", "known_error": "In our tests on 28 metals, its plasma frequencies missed the measured ones by 13% in the median and were mostly too high, most of all in the magnets Fe and FeSn, at 1.7 and 2.6 times the measured."}, "notes": ["BoltzTraP2 interpolated the bands from 3040 irreducible k-points. The sums over the Fermi surface are at 300 K, without spin–orbit coupling. The plasma frequency is Drude's, unscreened. All electrons are taken to have one mean free path λ, which isn't calculated. Correlations that make electrons heavier are left out.", "The remaining notes are on the crystal's structure and ground state.", "Tm is calculated as trivalent, with its 4f electrons held in the core, so their moment and levels are left out. Its PAW file is pslibrary's, regenerated with an added f projector that was set by agreement with VASP."], "caution": "The crystal's structure or ground state is in some doubt; see the notes after the results.", "values": {"plasma_frequency_eV": 3.73, "rms_fermi_velocity_1e5_m_per_s": 4.29, "resistivity_times_mean_free_path_1e-16_ohm_m2": 16.0, "lowest_plasma_frequency_eV": 3.28, "highest_plasma_frequency_eV": 4.47, "resistivity_times_mean_free_path_along_best_axis_1e-16_ohm_m2": 10.8, "resistivity_times_mean_free_path_along_worst_axis_1e-16_ohm_m2": 23.4}, "structure": {"cell": {"a": 6.778, "b": 4.164, "c": 7.177}, "sites": [["Tm", "4c", 0.0075, 0.25, 0.2076], ["Ni", "4c", 0.3085, 0.25, 0.9193], ["Ge", "4c", 0.1991, 0.25, 0.5896]], "relaxed_in": "r²SCAN", "starting_structure": "a calculated one from the Materials Project"}, "ground_state": {"method": "r²SCAN", "program": "our DFT code", "energy_above_hull_meV_per_atom": 0, "magnetic_order_without_4f_moments": "none"}, "notes_on_the_results": {"notes": ["The plasma frequency is 4.47 eV along b, 3.31 along a and 3.28 along c, with a root mean square of 3.73. On their own k-mesh, these sums have 0.49 states per eV and atom at the Fermi level.", "The resistivity times λ is 10.8 × 10⁻¹⁶ Ω m² along b, 19.2 along a and 23.4 along c, with a harmonic mean of 16.0.", "The remaining notes are on the crystal's structure and ground state.", "Learned potentials relaxed some other structures of this formula and put them higher, and DFT didn't calculate them, so one may still be lower."]}, "run_times": {"this_property": ["Our DFT code, r²SCAN single point with band energies, 11 runs (12 atoms, 224 k-points): from 10 s (bands at 81 k-points) to 48 s (bands at 1,176 k-points) on 16 vCPUs (AMD EPYC), summing to 4.8 min.", "BoltzTraP2, band interpolation and Boltzmann transport, 5 runs (12 atoms, 6 bands): from 3 s (81 irreducible k-points) to 59 s (3,040 irreducible k-points) on 4 vCPUs (AMD EPYC), summing to 76 s.", "Together these used 81 vCPU-minutes."]}}